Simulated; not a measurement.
{"formula": "BaSn2O3", "space_group": "C2/c", "property": "Bader charges", "method": {"name": "r²SCAN, with Bader's analysis of the density", "program": "our DFT code", "known_error": "In our tests on over 100 crystals, our DFT code's and VASP's mean charges of an element differed by 0.01 e in the median, and by about 0.3 e at most, in perchlorates, where our DFT code's match a calculation with all the electrons."}, "notes": ["A Bader charge is not an oxidation state: in a salt it's usually smaller, and in an alloy it also counts how the atoms share the space.", "Our own script averages the atoms' charges, and gives any maximum of the density on a bond between two like atoms of a non-metal or metalloid to those atoms.", "The values leave out spin–orbit coupling.", "The remaining notes are on the crystal's structure and ground state.", "The gap in r²SCAN is typically 20 to 30% too narrow, by our tests."], "values": {"mean_charges_e": {"Ba": 1.6, "Sn": 1.26, "O": -1.37}, "mean_basin_volumes_Å3": {"Ba": 26.0, "Sn": 25.3, "O": 16.3}}, "structure": {"cell": {"a": 5.691, "b": 10.82, "c": 8.151, "beta": 90.76}, "sites": [["Ba", "4e", 0, 0.0126, 0.25], ["Sn", "8f", 0.0064, 0.3239, 0.5066], ["O", "4e", 0, 0.6282, 0.25], ["O", "8f", 0.1342, 0.1419, 0.5191]], "relaxed_in": "r²SCAN", "starting_structure": "a calculated one from the Open Quantum Materials Database"}, "ground_state": {"method": "r²SCAN", "program": "our DFT code", "energy_above_hull_meV_per_atom": 83, "magnetic_order": "none"}, "run_times": {"this_property": ["Our DFT code, r²SCAN single point with Bader charges (12 atoms, 180 k-points): 39 s on 4 vCPUs (AMD EPYC)."]}}